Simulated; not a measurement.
{"property": "adsorption energy", "adsorbate": "GaEt3", "adsorbate_name": "triethylgallium", "adsorbate_formula": "C6H15Ga", "surface": "bare Al(111)", "series": ["Adsorption of GaEt3 on the close-packed faces of bare metals, changing the metal"], "definition": "The energy of the slab with one adsorbate, less those of the relaxed clean slab and the free adsorbate, so that a negative one means binding. It has no zero-point, thermal or spin–orbit term.", "method": "Plane-wave PAW DFT, with a dipole correction and Gaussian smearing of 0.2 eV, extrapolated to none. r²SCAN+rVV10 relaxed the slabs at a cutoff of 570 eV with a shifted 2×2 mesh, and their energies are single points with a Γ-centred 3×3 mesh. rev-vdW-DF2 and vdW-DF2 each relaxed the lowest structure and its references again, with no search of its own (so a looser form may be lower in it) and with the slab scaled to its own lattice, at 510 eV (570 for vdW-DF2). The free adsorbate is in a box, at Γ with 0.01 eV of smearing, relaxed from a conformer that the learned potential OrbMol chose. The DFT code's cutoffs are the middle of a smooth edge, and its single points have its search for lower electronic states. The slab's runs have no spin.", "slab": "The slab was cut from the bulk crystal, with 4 atomic layers. The lowest 2 are held at the bulk's places. Its cell has 64 Al, and one adsorbate on one side, which is 0.91 per nm².", "search": "The learned potential PET-MAD with D3 and another learned potential proposed poses from 240 starts and 48 further moves. DFT took a few steps in 11 trials, and went on to relax 6. The search was for the whole molecule, and didn't look for its reactions, whose products may lie much lower. Starts were put in contact, so a barrier may lie between the gas and a structure here.", "known_errors": "Against 16 measured energies of NH₃ and small organic molecules on Cu, Ag, Au and Pt, r²SCAN+rVV10 failed our check. It missed them by 0.22 eV on average (31% of their mean), always binding too strongly, and changes between like cases by 0.22 eV (42%). The other methods' errors in the energies were 11% in rev-vdW-DF2, 34% in vdW-DF2 and 55% in RPBE (4 cases). None of those adsorbates had Ga. Against the RPA on its own structures, on Cu, Ru, Mo and TiN, r²SCAN+rVV10 bound molecules more strongly by 0.42 eV on average (44%, in 38 cases), and atoms and radicals by 0.45 eV (12%, in 17). rev-vdW-DF2 did so by 21% and 13%. In 70 random cases, two searches that were at least as thorough as this one differed by over 0.05 eV in five (by up to 1.2 eV, or about 50%), and in a sixth only one of them found a minimum with the molecule whole. So a lower structure is missed in a few per cent or more. In 25 cases, 1.3 to 2 times the area moved the energy by 0.02 eV on average (1%), and 0.19 at most. On ten metallic faces two more held layers moved CO's and O's energies by 0.06 eV on average (2%), and by 0.13 at most.", "adsorption_energy_eV": {"r²SCAN+rVV10": -0.74, "rev-vdW-DF2": -0.77, "vdW-DF2": -0.6}, "agreement": "The 3 functionals agree on the sign. They span 0.17 eV, or 23% of r²SCAN+rVV10's value.", "lower_product_from_another_start": {"about": "So in r²SCAN+rVV10 the whole adsorbate is at best metastable. The barrier to this wasn't calculated and may be high, and other products may lie lower.", "binding": "It is split into C4H10Ga (bonded to the surface's Al) and C2H5 (bonded to the surface's Al). Within the adsorbate 1 Ga–C bond opened.", "energy_from_the_same_zero_eV": {"r²SCAN+rVV10": -0.96, "rev-vdW-DF2": -1.07, "vdW-DF2": -0.87}}, "log10_of_the_desorption_rate_per_s": {"about": "Only an estimate, which takes the binding energy for the barrier. Its prefactor of 1e16 per second is assumed, and could be off by two or three powers of ten. Each 0.1 eV of error in the energy is about another, and r²SCAN+rVV10 mostly binds too strongly, so the true rate is probably higher, and may lie outside the range. A reaction may come first.", "150 °C": {"r²SCAN+rVV10": 7, "range_over_the_functionals": [7, 9]}, "300 °C": {"r²SCAN+rVV10": 9, "range_over_the_functionals": [9, 11]}}, "in_r²SCAN+rVV10": {"geometry": {"about": "A bond here is a distance within 0.4 Å of the sum of two covalent radii, or 0.3 Å with H, and a partial one within about 0.7 Å.", "binding": "Its Ga is near enough to the surface's Al for a long or partial bond.", "bonds_to_the_surface": {"adsorbate Ga (which had bonds to 3 C) to surface Al": {"ang": [2.95], "bond_index_ICOBI": [0.23]}}, "height_of_its_lowest_Ga_over_the_outermost_Al_ang": 2.56, "its_most_changed_bonds_free_and_adsorbed_ang": {"Ga–C": [[1.971, 2.033], [1.971, 2.029], [1.971, 2.024]]}, "angles_free_and_adsorbed_deg": {"at its bonded Ga": [[119.9, 120.0, 120.0], [108.6, 109.7, 111.3]]}, "largest_move_in_the_slab_but_for_H_ang": {"Al": 0.07}, "shortest_distance_to_its_periodic_images_ang": 5.16}, "parts_of_the_energy_eV": {"straining_the_slab": 0.01, "straining_the_adsorbate": 0.61, "between_its_periodic_images_without_the_slab": -0.01, "joining_the_two_in_those_shapes": -1.35}, "rVV10's_term_within_the_whole_eV": -0.5, "bader_charges_e": {"warning": "Some basins in these runs were ill defined or lay off the nuclei, so these charges are less sure than usual.", "net_on_the_adsorbate's_atoms": -0.37, "at_its_closest_bonds_before_and_after": {"adsorbate Ga (which had bonds to 3 C)": [1.26, 0.92], "surface Al": [0.01, 0.12]}}, "dipole_of_the_free_adsorbate_debye": 0.01, "work_function_clean_and_covered_eV": [4.17, 4.07], "other_relaxed_structures": [{"binding": "No atom of it is within bonding distance of the surface, and it has no ordinary hydrogen bond.", "energy_from_the_same_zero_eV": -0.71}], "structure": {"about": "In Å, from the slab's nearest atom, with z along the outward normal.", "cell_ang": [[11.281, 0.0, 0.0], [-5.641, 9.77, 0.0], [0.0, 0.0, 28.0]], "adsorbate": ["Ga -1.43 -0.84 2.49", "C -2.94 0.36 4.61", "C -3.03 0.26 3.08", "H -3.83 0.85 5.02", "H -2.86 -0.61 5.08", "H -2.07 0.95 4.92", "H -3.05 1.26 2.64", "H -3.96 -0.24 2.79", "C 1.40 -0.97 3.49", "C 0.31 0.01 3.10", "H 1.76 -1.56 2.63", "H 2.28 -0.47 3.91", "H 1.05 -1.69 4.23", "H -0.04 0.55 3.99", "H 0.71 0.80 2.45", "C -3.01 -3.22 3.47", "C -1.59 -2.70 3.28", "H -3.64 -2.50 4.00", "H -3.50 -3.42 2.51", "H -3.03 -4.16 4.04", "H -0.96 -3.44 2.79", "H -1.13 -2.52 4.27"], "nearest_atoms_of_the_slab": ["Al 0.00 0.00 0.00", "Al 1.42 -2.45 -0.10", "Al -4.24 -2.44 -0.11", "Al -2.82 0.00 -0.02", "Al -1.42 -2.44 0.01", "Al -2.81 -4.88 -0.10", "Al 1.42 2.45 -0.09", "Al -4.23 2.45 -0.08", "Al 2.83 0.00 -0.10", "Al -5.64 0.01 -0.08", "Al 0.01 -4.88 -0.08", "Al -1.40 2.45 -0.09", "Al -5.64 -4.88 -0.08", "Al 4.23 -2.44 -0.07"]}}, "as_the_other_functionals_relaxed_it": {"rev-vdW-DF2": {"lattice_longer_by_percent": 1.3, "distance_from_its_Ga_to_Al_ang": 3.02}, "vdW-DF2": {"lattice_longer_by_percent": 2.6, "binding": "No atom of it is within bonding distance of the surface, and it has no ordinary hydrogen bond.", "distance_from_its_Ga_to_Al_ang": 4.03}}, "orbital_levels_from_the_vacuum_eV": {"about": "An empty level within 1.2 eV of the vacuum is left out.", "r²SCAN+rVV10": {"free_adsorbate": {"highest_filled": -5.84}}}, "runs_below": "They are those on the slab with its adsorbate, and any that ran out of memory. The references' had like inputs, and are left out with their warnings. The first steps were stopped after six on purpose, which the DFT code can call a failure.", "run_times": ["relaxations with a learned potential, and not DFT (86 atoms): 36 s on one shared H100.", "search for poses with the learned potential PET-MAD-S 1.6.0 and D3 (86 atoms): 1,396 s on 16 vCPUs (AMD EPYC).", "r²SCAN+rVV10 first steps from several poses in the DFT code, 4 runs (86 atoms): 140 to 514 s each on 8 vCPUs (AMD EPYC, Intel Xeon).", "r²SCAN+rVV10 relaxation, 6 runs (86 atoms): 46 to 561 s each on 8 vCPUs (AMD EPYC, Intel Xeon).", "r²SCAN+rVV10 single point, 4 runs (86 atoms): 81 to 422 s each on 8 vCPUs (Intel Xeon).", "rev-vdW-DF2 relaxation, 2 runs (86 atoms): 153 to 492 s each on 8 vCPUs (AMD EPYC, Intel Xeon).", "rev-vdW-DF2 single point, 2 runs (86 atoms): 93 to 102 s each on 8 vCPUs (Intel Xeon).", "vdW-DF2 relaxation, 2 runs (86 atoms): 307 to 323 s each on 8 vCPUs (AMD EPYC, Intel Xeon).", "vdW-DF2 single point, 2 runs (86 atoms): 50 to 142 s each on 8 vCPUs (AMD EPYC, Intel Xeon)."]}